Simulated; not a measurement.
{"formula": "Rh2Ge3Se3", "space_group": "R-3", "property": "point defect", "of": {"defect": "Sb on Se's site", "site": ["Se", "18f", 0.0242, 0.1866, 0.3338]}, "method": {"name": "r²SCAN supercell at one k-point, searched from several starting structures in PBEsol, corrected for its size, and set against HSE06's band edges", "program": "VASP 6.6.1, with our DFT code for the band edges and the permittivity, and pydefect 0.10.1 for the correction", "known_error": "Twenty-four acceptors' levels were 0.26 eV from measured ones on average, and mostly too deep; formation energies were 0.5 eV off for Schottky and Frenkel pairs, nearly all in halides, and a like calculation of neutral oxygen vacancies was 0.8 eV off."}, "notes": ["This method can miss carriers that trap themselves on low-spin Co in its oxides, so it may miss one on Rh here, and a shallow level may in truth be deep.", "Only the nearest neighbours are listed, so longer bonds may be left out."], "structure": {"cell": {"a": 12.125, "c": 14.93}, "sites": [["Rh", "6c", 0, 0, 0.2469], ["Rh", "18f", 0.0011, 0.4973, 0.2491], ["Ge", "18f", 0.0106, 0.174, 0.8391], ["Ge", "18f", 0.0587, 0.6036, 0.106], ["Se", "18f", 0.0242, 0.1866, 0.3338], ["Se", "18f", 0.0509, 0.597, 0.5966]], "relaxed_in": "r²SCAN", "starting_structure": "a calculated one from the Materials Project"}, "values": {"host_band_gap_eV": 0.97, "stable_charges": [0, -1], "transition_levels": [{"charges": "0/-1", "above_valence_band_eV": 0.01, "below_conduction_band_eV": 0.96, "kind": "shallow acceptor"}], "formation_energy_with_fermi_level_at_valence_band_top_eV": {"0": 0.64, "-1": 0.64}, "formation_energy_with_fermi_level_in_mid_gap_eV": 0.16, "growth_for_these_energies": {"favours_the_defect": "most", "chemical_potentials_from_elements_at_0_K_eV": {"Sb": -0.22, "Se": -0.73}, "in_equilibrium_with": ["elemental Ge", "solid RhGe from the Materials Project", "solid RhSb₃ from the Materials Project"]}}, "ground_state": {"method": "r²SCAN", "program": "our DFT code", "energy_above_hull_meV_per_atom": 0, "magnetic_order": "none"}, "notes_on_the_results": {"notes": ["Charges from +1 to −1 were calculated, in a supercell of 64 atoms whose images lie 12.1 Å apart. There, at one mean-value k-point, away from Γ, VASP relaxed nine defect structures with PBEsol, and then, with r²SCAN, the best at each charge that the defect held. A relaxation stops, often at its first step in the second functional, once it is predicted to gain under 4 meV more in the first or 8 meV in the second, and that gain is counted. One that runs out of steps may have up to 50 meV left. The size correction (after Kumagai and Oba) uses a static permittivity of 22. Of two sites it is on the one that is lowest at a charge of −1, by 0.01 eV in PBEsol. Its other charges were started only there, and on another site its levels may differ.", "Aligned by the mean electrostatic potential, HSE06's valence-band top lies 0.12 eV below r²SCAN's, and its conduction-band bottom 0.21 eV above r²SCAN's, whose gap is 0.65 eV with the supercell's settings. Unless it is said below, a deep level stays put while those edges move, so its depth changes by that edge's shift.", "The level (0/−1) is shallow: no deeper state of its hole was found by a search that began in PBEsol, and a hydrogen-like model with a calculated band mass of 0.22 free-electron masses binds it by under 0.01 eV.", "At a charge of −1, it has 2 Rh at 2.54 to 2.57 Å and 2 Ge at 2.61 to 2.70 Å, where Se had 2 Rh at 2.50 to 2.55 Å and 2 Ge at 2.52 to 2.68 Å.", "With the Fermi level less than 0.33 eV below the conduction-band bottom its energy is below zero, so it would form until it had pushed the Fermi level back.", "The remaining notes are on the crystal's structure and ground state.", "At its size, the gap in r²SCAN is typically 20 to 40% too narrow, by our tests, and can be under half the real one."]}, "run_times": {"this_property": ["Our DFT code, r²SCAN single point (32 atoms, 3×3×3 k-mesh): 26 s on 4 vCPUs (AMD EPYC).", "Our DFT code, HSE06 single point with band energies (32 atoms, 32 k-points, bands at 1 k-point): 5.1 min on 32 vCPUs (AMD EPYC).", "Our DFT code, HSE06 single point (32 atoms, 32 k-points): 3.8 min on 32 vCPUs (AMD EPYC).", "Our DFT code, r²SCAN single point with band energies (32 atoms, 32 k-points, bands at 4 k-points): 14 s on 16 vCPUs (AMD EPYC).", "Our DFT code, r²SCAN DFPT Γ-point phonons, permittivity and Born charges with their ground state (32 atoms, 54 k-points, further k-points of its own for the field's response): 10 min on 16 vCPUs (AMD EPYC).", "pydefect, finite-size charge corrections, 8 runs: 2 to 3 s each on 4 vCPUs (AMD EPYC), summing to 18 s.", "Its runs, timed or not, include those on the perfect crystal, and any on an element, but not those behind its hull of competing phases."]}}